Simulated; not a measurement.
{"formula": "La5BiTe4", "space_group": "I4/mmm", "property": "band gap", "method": {"name": "HSE06, without phonons or spin–orbit coupling", "program": "dft", "known_error": "In our tests HSE06 closed several narrow gaps, of up to 0.3 eV, and an optical one of 0.75 eV. A zero can also be false where the real crystal has a lower symmetry."}, "notes": ["The calculation keeps the crystal's symmetry, so it could miss a gap that needs orbitals or charges to order, or atoms to pair."], "values": {"band_gap_eV": 0.0, "band_gap_with_spin_orbit_eV": null}, "structure": {"cell": {"a": 4.59, "c": 32.511}, "sites": [["La", "2a", 0, 0, 0], ["La", "4e", 0, 0, 0.2006], ["La", "4e", 0, 0, 0.3998], ["Bi", "2b", 0, 0, 0.5], ["Te", "4e", 0, 0, 0.1005], ["Te", "4e", 0, 0, 0.3]], "relaxed_in": "r²SCAN+rVV10", "starting_structure": "a calculated one from the Alexandria database"}, "ground_state": {"method": "r²SCAN+rVV10", "program": "dft", "energy_above_hull_meV_per_atom": 3, "band_gap_eV": 0.0, "band_gap_with_spin_orbit_eV": 0.0, "magnetic_order": "none"}, "notes_on_the_results": {"notes": ["HSE06 with spin–orbit coupling wasn't run, since so plain a metal would have no gap with it either."]}, "run_times": {"this_property": ["HSE06 single point with band energies (10 atoms, 49 k-points, bands at 9 k-points): 26 s on 16 vCPUs (AMD EPYC)."]}}